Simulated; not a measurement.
{"formula": "Au(SeO3)Cl", "space_group": "P-1", "property": "point defect", "of": {"defect": "Co on Au's site", "site": ["Au", "2i", 0.003, 0.5801, 0.1864]}, "method": {"name": "r²SCAN+rVV10 supercell at one k-point, searched from several starting structures in PBEsol, corrected for its size, and set against HSE06's band edges", "program": "VASP 6.6.1, with our DFT code for the band edges and the permittivity, and pydefect 0.10.1 for the correction", "known_error": "Twenty-nine levels of Ti to Cu, nearly all in tetrahedral semiconductors, were 0.2 eV from measured ones on average, but both in gaps of over 3.5 eV were 0.8 too high; formation energies were 0.5 eV off for Schottky and Frenkel pairs, nearly all in halides, and a like calculation of neutral oxygen vacancies was 0.8 eV off."}, "notes": ["Charges from +2 to −2 were calculated, in a supercell of 72 atoms whose images lie 10.8 Å apart. There, at one mean-value k-point, away from Γ, VASP relaxed 29 defect structures with PBEsol, and then, with r²SCAN+rVV10, the best at each charge that the defect held. A relaxation stops, often at its first step in the second functional, once it is predicted to gain under 4 meV more in the first or 8 meV in the second, and that gain is counted. One that runs out of steps may have up to 50 meV left. The size correction (after Kumagai and Oba) uses a static permittivity of 4.0 to 8.3 by axis. Of three sites it is on the one that is lowest at a charge of 0, by 0.15 and 0.51 eV in PBEsol. Its other charges were started only there, and on another site its levels may differ.", "The remaining notes are on the crystal's structure and ground state.", "In our tests on compounds of Rh, Ir, Pd, Pt or Au with oxygen or a halogen, the gap in r²SCAN+rVV10 was typically 30 to 50% narrower than HSE06's, which may itself be too wide."], "caution": "Some of these results are doubtful; see the notes after them.", "values": {"host_band_gap_eV": 2.75, "stable_charges": [1, 0, -1], "transition_levels": [{"charges": "+1/0", "above_valence_band_eV": 0.56, "below_conduction_band_eV": 2.19}, {"charges": "0/-1", "above_valence_band_eV": 2.33, "below_conduction_band_eV": 0.43}], "formation_energy_with_fermi_level_at_valence_band_top_eV": {"+1": 0.43, "0": 0.99, "-1": 3.32}, "formation_energy_with_fermi_level_in_mid_gap_eV": 0.99, "growth_for_these_energies": {"chemical_potentials_from_elements_at_0_K_eV": {"Co": -2.84, "Au": 0.0}, "in_equilibrium_with": ["elemental Au", "solid AuCl₂ from the Materials Project", "solid SeO₂ from the Materials Project", "solid CoAuO₂ from the Materials Project"]}, "unpaired_electrons": {"+1": 3, "0": 2, "-1": 3}, "capture_of_a_carrier": {"charge_before": 1, "captures": "electron", "zero_phonon_line_eV": 2.19, "relaxation_energy_eV": 0.28, "mean_phonon_energy_meV": 66, "huang_rhys_factor": 4.2, "classical_barrier_to_nonradiative_capture_eV": 3.27, "emission_peak_if_radiative_eV": 1.91, "emission_width_at_300_K_eV": 0.35}}, "structure": {"cell": {"a": 4.171, "b": 9.725, "c": 10.543, "alpha": 80.25, "beta": 87.65, "gamma": 86.92}, "sites": [["Au", "1a", 0, 0, 0], ["Au", "1b", 0, 0, 0.5], ["Au", "2i", 0.003, 0.5801, 0.1864], ["Se", "2i", 0.2212, 0.7134, 0.8982], ["Se", "2i", 0.3072, 0.1337, 0.7263], ["Cl", "2i", 0.2719, 0.1992, 0.432], ["Cl", "2i", 0.357, 0.497, 0.654], ["O", "2i", 0.0288, 0.7628, 0.2457], ["O", "2i", 0.0864, 0.0043, 0.6831], ["O", "2i", 0.0695, 0.3982, 0.1261], ["O", "2i", 0.0886, 0.1706, 0.0699], ["O", "2i", 0.3447, 0.6468, 0.0502], ["O", "2i", 0.3766, 0.0459, 0.8788]], "relaxed_in": "r²SCAN+rVV10", "starting_structure": "a measured one from the Crystallography Open Database"}, "ground_state": {"method": "r²SCAN+rVV10", "program": "our DFT code", "energy_above_hull_meV_per_atom": 0, "magnetic_order": "none"}, "notes_on_the_results": {"notes": ["Aligned by the mean electrostatic potential, HSE06's valence-band top lies 0.65 eV below r²SCAN+rVV10's, and its conduction-band bottom 0.46 eV above r²SCAN+rVV10's, whose gap is 1.65 eV with the supercell's settings. These values leave out spin–orbit coupling, which hardly changes the ground state's gap. Unless it is said below, a deep level stays put while those edges move, so its depth changes by that edge's shift.", "At a charge of 0, with two unpaired electrons and 91% of the atoms' spin on one Co, it has 3 O at 1.83 to 1.93 Å and 2 Cl at 2.16 to 2.55 Å, where Au had 3 O at 1.98 to 2.03 Å and 1 Cl at 2.27 Å. At a charge of −1, with three unpaired electrons and 88% of the atoms' spin on one Co, it has 3 O at 1.94 to 2.03 Å and 2 Cl at 2.27 to 2.58 Å, where Au had 3 O at 1.98 to 2.03 Å and 1 Cl at 2.27 Å. At a charge of +1, with three unpaired electrons and 77% of the atoms' spin on one Co, it has 3 O at 1.79 to 1.89 Å and 2 Cl at 2.17 to 2.46 Å, where Au had 3 O at 1.98 to 2.03 Å and 1 Cl at 2.27 Å.", "By these energies the crystal can't form from Cl₂ and O₂ at 1000 K and 1 bar (−1.20 eV for Cl and −1.10 eV for O), so the growth that needs the least of those gases is taken, whether or not it is the best.", "At a charge of +1 the defect can capture an electron from the conduction-band bottom, which frees 2.19 eV. The atoms then move, by 1.6 amu^½ Å in mass-weighted distance, and give 0.28 eV to phonons, so the emission peaks at 1.91 eV. Of that relaxation, 0.10 eV is the correction for the cell's size, mostly for the ions' polarisation beyond it. The motion and its forces are only those within the cell. By the forces that set off that motion, the phonons' mean energy is 66 meV, and so the Huang–Rhys factor is 4.2. That makes the band 0.32 eV wide at half its height in the cold, and 0.35 eV at 300 K. The two states' parabolas cross 3.3 eV up, which is the classical barrier to capture without light. Any error in HSE06's gap passes into these energies. Stiff modes rule the phonons' mean energy, so the Huang–Rhys factor is a lower bound. This isn't the light of a transition within Co's own d or f shells, which wasn't calculated. In our tests in GaN, this method's emission peaks were 0.15 to 0.9 eV too low.", "At a charge of −2 at least one starting structure didn't settle, or rearranged the whole cell, and is left out. Where Co has a partly filled d or f shell, its levels are less sure, since r²SCAN misplaces such a shell.", "With the Fermi level at the valence-band top, the formation energy is 7.99 eV at a charge of −2. By these runs that charge is never stable, and in a larger cell the defect may not keep it.", "The level (+1/0) lies inside r²SCAN's own valence band, and would leave the gap if it moved with that edge to HSE06's. The level (0/−1) lies inside r²SCAN's own conduction band, and would leave the gap if it moved with that edge to HSE06's. An electron that might trap itself beside it wasn't sought. Only the nearest neighbours are listed, so longer bonds may be left out. HSE06 often makes so wide a gap too narrow, by a few tenths of an eV or, in the widest, by over 2 eV, so levels may lie further from one edge or both than is given, and one just inside the true gap may be missed. The edges' error also passes into the formation energies of charged states, and of those with a shallow or localised carrier."]}, "run_times": {"this_property": ["Our DFT code, r²SCAN single point (24 atoms, 24 k-points): 25 s on 4 vCPUs (AMD EPYC).", "Our DFT code, r²SCAN single point (24 atoms, 96 k-points): 20 s on 16 vCPUs (AMD EPYC).", "Our DFT code, r²SCAN single point with band energies, 3 runs (24 atoms, 24 k-points): from 13 s (bands at 30 k-points) to 21 s (bands at 109 k-points) on 16 vCPUs (AMD EPYC), summing to 54 s.", "Our DFT code, HSE06 single point with band energies (24 atoms, 24 k-points, bands at 1 k-point): 4.6 min on 16 vCPUs (Intel Xeon).", "Our DFT code, r²SCAN single point with band energies (24 atoms, 56 k-points, bands at 4 k-points): 14 s on 16 vCPUs (Intel Xeon).", "Our DFT code, r²SCAN DFPT Γ-point phonons, permittivity and Born charges with their ground state (24 atoms, 40 k-points, further k-points of its own for the field's response): 4.0 min on 16 vCPUs (Intel Xeon).", "pydefect, finite-size charge corrections, 29 runs: 2 to 4 s each on 4 vCPUs, summing to 76 s.", "Its runs, timed or not, include those on the perfect crystal, and any on an element, but not those behind its hull of competing phases."]}}